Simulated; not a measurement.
{"title": "Selective deposition: binding and first reactions of AlEt₃ [triethylaluminium] on amorphous Si₃N₄ with 4.3 NH₂ and 4.3 NH per nm²", "notation": "A star marks what is bound to the surface. Et is ethyl.", "series": [{"series": "Selective deposition: AlEt₃ [triethylaluminium] on each surface", "what_changes": "the surface"}, {"series": "Selective deposition: each precursor on amorphous Si₃N₄ with 4.3 NH₂ and 4.3 NH per nm²", "what_changes": "the precursor"}], "method": {"slab": "The slab was cut from a glass that learned NEP potentials quenched from the melt, and that r²SCAN+rVV10 relaxed to zero stress. Its lower part is held, and the cut bonds there are capped with H. The learned PET-MAD-S 1.6 annealed both the glass and the slab's top, and r²SCAN+rVV10 then chose among several forms. For this record DFT relaxed all but the 39 held atoms of the slab's 105 (Si₃₁N₄₆H₂₈), in a periodic cell of 10.73 by 10.87 Å at 87° (1.16 nm²) that is 30 Å high.", "dft": "Plane-wave PAW DFT, with a cutoff of 510 eV (around which the plane waves fade out), the Γ point alone, Gaussian smearing of 0.01 eV and a dipole correction. Each gas is one molecule in a box, at the same cutoff. Structures were converged on r²SCAN+rVV10's own forces, to 0.03 eV/Å unless a doubt says otherwise, by our optimiser, in which a learned potential only chooses the next point. Each energy is then a single point with a search for lower electronic states, magnetic ones included. The values in HSE06-D3(BJ), optB88-vdW, rev-vdW-DF2 and ωB97M-V are such single points on r²SCAN+rVV10's structures, and not those methods' own minima or saddles.", "search_for_poses": "Poses of the whole molecule were proposed by the learned potential PET-MAD-S 1.6.0 and another learned potential, from 240 starts and by brief heating. DFT relaxed 6 of the lowest. The bound state is the lowest that stayed whole, of those and of the reactions' own starts, and a lower one may exist.", "search_for_reactions": "The sorts of reaction were chosen by rule, from the molecule's groups and the face's sites. Each was searched with the potential PET-MAD (PET-MAD-S 1.6, learned from r²SCAN without spin), with D3(BJ) added, from many docked starts at a few sites of each kind and from the lowest poses, by climbing from half-made bonds and by driving them. A second search with a learned potential proposed further paths. DFT followed the likeliest paths of the likeliest sorts, going by their tops and by how firmly their products are held. A product is its own path's, and a lower one may lie at another site. A saddle has a negative curvature in DFT, and was followed down on both sides. No barrier was searched for between the gas, the bound state and a path's own start, unless its outcome or doubts say so. A lower path, or another reaction altogether, may exist.", "warnings": "The optimiser's points go through the program's interface for dynamics, which can warn of a trajectory's energy whenever the search jumps to an unrelated structure. A real change of electronic state at a given structure shows against its single point, and is then listed as a doubt.", "states": "All of these are r²SCAN+rVV10's, unless a key names another method. An atom's number is its place in the cell, and a bonded neighbour is any atom within about 1.3 times the sum of the covalent radii, which at a saddle can be a mere contact. Energies count from the surface before the step, with any arriving gas far away. An imaginary wavenumber is from DFT's curvature along a direction that the optimiser's model gave, so its size is a lower limit. A slab's gap and edges are those of the whole thin slab at its k-points, surface states and underside included, so they aren't the material's own. Where a molecule has no bound empty level, its LUMO is a state of its box. The dipole is the whole cell's, and is positive where its positive end is on top. Lists of vibrations hold the other atoms still, and so can give a smaller imaginary one. Positions are those of the molecule and the atoms that hold it, with the vacuum along +z."}, "known_errors": ["This method's transition states missed our check against measurements: r²SCAN+rVV10 put 18 of 19, mostly of small molecules on silicon and metals, lower against the gas than experiments do, and was off by 0.38 eV on average (76% of their mean size, or 3.7 decades in a rate at 250 °C), and rev-vdW-DF2 by 0.30 eV (59%). A second check judged r²SCAN+rVV10's mean errors by pass marks that we fixed beforehand. Its measurements are mostly of small molecules, and its desorptions mostly of weakly bound ones, near 200 K. The 55 free-energy barriers to desorption from metals were 22% off, mostly too high, which passes, but is no better than guessing one value for all (rev-vdW-DF2 was 30% off, mostly too low, and misses). Without Au and Ag r²SCAN+rVV10's error is 32%, which would miss. The 31 on bare oxides and graphite were 18% off, which passes (rev-vdW-DF2 was 29% off, and misses). The 20 prefactors of desorption were 1.5 decades off, mostly too high, which only just passes, but is no better than guessing one value for all. The 16 free-energy barriers to a first reaction on metals were 26% off, mostly too low, which misses (rev-vdW-DF2 was 26% off, mostly too low, and misses). The 14 free-energy barriers to a layer's decomposition on metals were 51% off, mostly too high, which misses, and is no better than guessing one value for all (rev-vdW-DF2 was 50% off, and misses). The worst was four times too high, in a perfect layer that left its fragments no free site, and 3 more layers gave no value. The 10 chances that a precursor reacts at a collision were 4.2 decades off, too high in 8, which misses, and is no better than guessing one value for all (rev-vdW-DF2 was 4.0 decades off, too high in 8, and misses). About half of those references are our estimates from the dose that saturates a face, whereas the calculation is for its best site. The 12 chances that H₂ or CH₄ reacts at a collision with a metal were 1.6 decades off, too high in 12, which passes (rev-vdW-DF2 was 1.0 decades off, too high in 10, and passes). The 43 full layers' densities were 27% off, which misses. On metals the outcome was right for 42 of 43 molecules that react on heating, and 18 of 27 that leave whole, which misses. Another 5 of its slowest cases hadn't ended. No rate was checked for a precursor of Mo, Ru or Hf, on a native oxide, or for any precursor on a layer.", "In r²SCAN+rVV10, 39 bound states moved by 0.02 eV on average (1% of the binding), and by 0.2 eV at most. The tops of 34 fastest reactions moved by 0.11 eV (11% of the barrier): four were lower by 0.1 to 0.5 eV, and three were higher, the worst by 0.8 and 1.2 eV. Once a slower reaction's top fell by 0.5 eV, which made it the fastest. Both searches share their potentials and their rules for sites, so they can miss the same path.", "Outside the rates, energies are electronic ones, extrapolated to no smearing, with no zero-point, thermal or entropy terms and no spin–orbit coupling. They hold for this slab and coverage, and the slab's size wasn't varied for this case.", "The face is one ideal slab, without steps, defects or impurities other than any that its description names, and it carries one such molecule in each cell.", "These are calculated steps on ideal slabs, and no forecast of whether or where a film grows, even where the methods agree. A rule that we built on such steps called 22 of 50 published cases of selective deposition rightly (44%), where always saying “no selectivity” gets 25.", "The Si₃N₄ slab isn't in its lowest form. The values here count from the slab as it was prepared, unless they say otherwise."], "doubts": ["This is one patch of 1.2 nm² of one glass, whose sites differ from each other and from other patches'. Its top has tetrahedra that share an edge, which may be unusually reactive."], "binding": {"value": {"quantity": "adsorption energy, which is negative where it binds. With its sign turned it's the barrier to desorption, if none lies in the way of adsorption", "eV": {"r²SCAN+rVV10": -1.8, "HSE06-D3(BJ)": -1.95, "optB88-vdW": -1.88, "rev-vdW-DF2": -1.62, "ωB97M-V": -1.88}, "agreement": "The slab's 5 methods with dispersion agree on the sign, and span 0.33 eV, or 18% of r²SCAN+rVV10's value."}, "relaxed_poses_above_the_lowest_in_r²SCAN+rVV10_eV": "0.00, 0.00, 0.03, 0.04, 0.08, 0.11. These are the relaxations' own energies, before any search for a lower magnetic state.", "held_by": "1 bond between its Al and the face's N", "shortest_distances_Å": {"its Al to the face's N": 2.02}, "states": {"the surface alone": {"bonded_neighbours_Å": {"N72": "H90 1.01, Si69 1.74, Si59 1.75", "H90": "N72 1.01"}, "bader_charges_e": {"N72": -1.96, "H90": 0.37}, "gap_eV": {"r²SCAN+rVV10": 3.77, "HSE06-D3(BJ)": 4.4}, "band_edges_from_the_vacuum_eV": {"r²SCAN+rVV10": {"highest_filled": -4.53, "lowest_empty": -0.76}, "HSE06-D3(BJ)": {"highest_filled": -5.15, "lowest_empty": -0.75}}, "dipole_e_Å": 0.48}, "the free molecule": {"bonded_neighbours_Å": {"Al106": "C122 1.96, C108 1.96, C115 1.96"}, "bader_charges_e": {"Al106": 2.32}, "homo_lumo_gap_eV": {"r²SCAN+rVV10": 5.07, "HSE06-D3(BJ)": 5.74}}, "the bound molecule": {"bonded_neighbours_Å": {"N72": "H90 1.03, Si69 1.81, Si59 1.82, Al106 2.02", "H90": "N72 1.03", "Al106": "C108 1.99, C115 2.01, C122 2.01, N72 2.02"}, "bader_charges_e": {"N72": -2.04, "H90": 0.41, "Al106": 2.39, "sum over the atoms from the gas": -0.02}, "gap_eV": {"r²SCAN+rVV10": 3.8, "HSE06-D3(BJ)": 4.61}, "dipole_e_Å": -0.21}}, "vibrations": {"method": "r²SCAN+rVV10, harmonic, with imaginary wavenumbers written as negative", "moving_atoms": "C6H16AlN", "zero_point_energy_less_the_reactants_eV": 0.08, "wavenumbers_per_cm": [3333, 3066, 3065, 3040, 3033, 3030, 3020, 3000, 2999, 2982, 2976, 2970, 2967, 2967, 2946, 2941, 1504, 1502, 1496, 1495, 1489, 1476, 1474, 1449, 1433, 1390, 1390, 1383, 1277, 1261, 1252, 1204, 1201, 1191, 1088, 1054, 1006, 1002, 995, 951, 947, 945, 920, 915, 910, 740, 662, 623, 616, 585, 565, 528, 503, 458, 332, 311, 273, 245, 238, 217, 183, 174, 150, 133, 114, 109, 100, 86, 72, 63, 50, 40]}, "positions_Å": "Si59 -0.11 8.55 12.38; Si69 2.15 9.35 12.83; N72 0.90 8.58 13.88; H90 1.16 7.60 14.08; Al106 0.27 9.01 15.75; C107 3.15 8.28 16.24; C108 2.02 9.21 16.70; H109 4.07 8.40 16.83; H110 2.86 7.23 16.32; H111 3.43 8.46 15.20; H112 2.36 10.25 16.59; H113 1.86 9.08 17.78; C114 -2.36 10.43 16.13; C115 -0.89 10.64 15.74; H116 -2.45 10.04 17.15; H117 -2.96 11.35 16.10; H118 -2.86 9.70 15.48; H119 -0.85 11.12 14.76; H120 -0.46 11.37 16.46; C121 -0.06 6.30 17.05; C122 -0.76 7.33 16.14; H123 0.91 6.00 16.63; H124 0.16 6.73 18.03; H125 -0.64 5.39 17.21; H126 -1.73 7.58 16.60; H127 -1.01 6.83 15.19"}, "reactions": [{"sort": "exchange of its Et with the face's N–H", "equation": "N–H* + AlEt₃ → N–AlEt₂* + C₂H₆", "reacting_bonds": {"where_the_path's_search_began": "at an NH₂ bonded to one Si, with the proton of a neighbour, an NH₂ bonded to one Si", "bonds_to_form": ["H104–C108", "Al106–N97"], "bonds_to_break": ["N103–H104", "Al106–C108"], "pairs_that_the_search_drew_together": ["H99–N103"], "bonds_free_to_break_or_stay": ["N97–H99"]}, "outcome": "One saddle was found on the path. At the path's start a proton had already moved. Driven back in DFT, that crossed a saddle at about -1.05 eV in r²SCAN+rVV10, which isn't clearly above the rest of the path. The product has a lower form, which a learned potential found and DFT relaxed, and the way to it wasn't calculated.", "values": [{"quantity": "barrier, from the bound molecule to the highest saddle", "eV": {"r²SCAN+rVV10": 0.95, "HSE06-D3(BJ)": 1.05, "optB88-vdW": 1.02, "rev-vdW-DF2": 0.94, "ωB97M-V": 1.18}, "agreement": "The slab's 5 methods with dispersion span 0.24 eV, or 25% of r²SCAN+rVV10's value."}, {"quantity": "energy of the highest saddle, from the reactants apart", "eV": {"r²SCAN+rVV10": -0.85, "HSE06-D3(BJ)": -0.91, "optB88-vdW": -0.85, "rev-vdW-DF2": -0.68, "ωB97M-V": -0.7}, "agreement": "The slab's 5 methods with dispersion agree on the sign, and span 0.23 eV, or 27% of r²SCAN+rVV10's value."}, {"quantity": "reaction energy with all the products on the surface, from the reactants apart", "eV": {"r²SCAN+rVV10": -1.91, "HSE06-D3(BJ)": -2.04, "optB88-vdW": -2.0, "rev-vdW-DF2": -1.74, "ωB97M-V": -1.99}, "agreement": "The slab's 5 methods with dispersion agree on the sign, and span 0.30 eV, or 16% of r²SCAN+rVV10's value."}, {"quantity": "reaction energy with the by-product in the gas, from the reactants apart", "eV": {"r²SCAN+rVV10": -1.66, "HSE06-D3(BJ)": -1.78, "optB88-vdW": -1.71, "rev-vdW-DF2": -1.54, "ωB97M-V": -1.72}, "agreement": "The slab's 5 methods with dispersion agree on the sign, and span 0.24 eV, or 14% of r²SCAN+rVV10's value."}, {"quantity": "the same, with the product in its settled form", "eV": {"r²SCAN+rVV10": -2.4, "HSE06-D3(BJ)": -2.49, "optB88-vdW": -2.43, "rev-vdW-DF2": -2.26, "ωB97M-V": -2.41}, "agreement": "The slab's 5 methods with dispersion agree on the sign, and span 0.23 eV, or 10% of r²SCAN+rVV10's value."}, {"quantity": "desorption energy of the by-product, which includes the surface's relaxation afterwards, with no barrier searched for", "eV": {"r²SCAN+rVV10": 0.25, "HSE06-D3(BJ)": 0.26, "optB88-vdW": 0.29, "rev-vdW-DF2": 0.2, "ωB97M-V": 0.27}, "agreement": "The slab's 5 methods with dispersion agree on the sign, and span 0.09 eV, or 36% of r²SCAN+rVV10's value."}], "states": [{"state": "the path's start", "is": "a minimum", "energy_eV": -1.1, "lengths_Å": {"H104–C108": 2.14, "Al106–N97": 1.89, "N103–H104": 1.03, "Al106–C108": 2.05, "H99–N103": 1.05, "N97–H99": 3.11}, "bonded_neighbours_Å": {"N97": "H98 1.02, Si63 1.68, Al106 1.89", "H99": "N103 1.05", "N103": "H105 1.02, H104 1.03, H99 1.05, Si71 1.83", "H104": "N103 1.03", "Al106": "N97 1.89, C115 2.01, C122 2.02, C108 2.05", "C108": "H113 1.10, H112 1.10, C107 1.54, Al106 2.05"}, "bader_charges_e": {"N97": -1.95, "H99": 0.49, "N103": -1.43, "H104": 0.48, "Al106": 2.41, "C108": -0.62, "sum over the atoms from the gas": -0.01}, "gap_eV": {"r²SCAN+rVV10": 3.43, "HSE06-D3(BJ)": 4.22}, "dipole_e_Å": -0.25}, {"state": "the saddle", "is": "a saddle", "energy_eV": -0.85, "lengths_Å": {"H104–C108": 1.46, "Al106–N97": 1.86, "N103–H104": 1.27, "Al106–C108": 2.19, "H99–N103": 1.02, "N97–H99": 2.92}, "angles_deg": {"N103–H104–C108": 157, "Al106–C108–H104": 75, "C108–Al106–N97": 116, "H99–N97–Al106": 88}, "imaginary_wavenumber_per_cm": 1019, "bonded_neighbours_Å": {"N97": "H98 1.02, Si63 1.70, Al106 1.86", "H99": "N103 1.02", "N103": "H99 1.02, H105 1.02, H104 1.27, Si71 1.79", "H104": "N103 1.27", "Al106": "N97 1.86, C115 1.99, C122 2.00, C108 2.19", "C108": "H112 1.10, H113 1.10, C107 1.53, Al106 2.19"}, "bader_charges_e": {"N97": -1.95, "H99": 0.41, "N103": -1.45, "H104": 0.42, "Al106": 2.42, "C108": -0.57}, "gap_eV": {"r²SCAN+rVV10": 3.92, "HSE06-D3(BJ)": 4.68}, "dipole_e_Å": 0.06}, {"state": "the path's end", "is": "a minimum", "energy_eV": -1.91, "lengths_Å": {"H104–C108": 1.1, "Al106–N97": 1.78, "N103–H104": 3.06, "Al106–C108": 3.97, "H99–N103": 1.01, "N97–H99": 4.31}, "bonded_neighbours_Å": {"N97": "H98 1.02, Si63 1.72, Al106 1.78", "H99": "N103 1.01", "N103": "H105 1.01, H99 1.01, Si71 1.73", "H104": "C108 1.10", "Al106": "N97 1.78, C122 1.96, C115 1.97", "C108": "H113 1.09, H112 1.09, H104 1.10, C107 1.52"}, "bader_charges_e": {"N97": -1.98, "H99": 0.38, "N103": -1.54, "H104": -0.01, "Al106": 2.37, "C108": 0.03}, "gap_eV": {"r²SCAN+rVV10": 3.82, "HSE06-D3(BJ)": 4.47}, "dipole_e_Å": 0.43}, {"state": "the surface after the step", "is": "a minimum", "lengths_Å": {"Al106–N97": 1.78, "H99–N103": 1.01, "N97–H99": 4.26}, "bonded_neighbours_Å": {"N97": "H98 1.02, Si63 1.72, Al106 1.78", "H99": "N103 1.01", "N103": "H105 1.01, H99 1.01, Si71 1.73", "Al106": "N97 1.78, C122 1.96, C115 1.97"}, "bader_charges_e": {"N97": -1.98, "H99": 0.38, "N103": -1.53, "Al106": 2.37}, "gap_eV": {"r²SCAN+rVV10": 3.8, "HSE06-D3(BJ)": 4.44}, "band_edges_from_the_vacuum_eV": {"r²SCAN+rVV10": {"highest_filled": -4.65, "lowest_empty": -0.85}, "HSE06-D3(BJ)": {"highest_filled": -5.26, "lowest_empty": -0.82}}, "dipole_e_Å": 0.4}, {"state": "the leaving gas", "is": "a molecule of C₂H₆", "lengths_Å": {"H104–C108": 1.09}, "bonded_neighbours_Å": {"H104": "C108 1.09", "C108": "H112 1.09, H113 1.09, H104 1.09, C107 1.52"}, "bader_charges_e": {"H104": -0.02, "C108": 0.06}, "homo_lumo_gap_eV": {"r²SCAN+rVV10": 8.37, "HSE06-D3(BJ)": 8.78}}, {"state": "the settled product", "bonded_neighbours_Å": {"N97": "H98 1.02, Si63 1.70, Al106 1.89", "H99": "N103 1.01", "N103": "H99 1.01, H105 1.01, Si71 1.71", "Al106": "N97 1.89, N72 2.04, C122 1.99, C115 1.99"}, "bader_charges_e": {"N97": -1.96, "H99": 0.38, "N103": -1.57, "Al106": 2.44}, "gap_eV": {"r²SCAN+rVV10": 3.69, "HSE06-D3(BJ)": 4.44}, "dipole_e_Å": -0.06}], "vibrations_at_its_top": {"method": "r²SCAN+rVV10, harmonic, with imaginary wavenumbers written as negative", "moving_atoms": "C6H19AlN2", "zero_point_energy_less_the_reactants_eV": -0.01, "wavenumbers_per_cm": [3549, 3485, 3467, 3094, 3066, 3054, 3039, 3032, 3024, 3011, 3005, 2999, 2995, 2980, 2977, 2964, 2962, 2958, 1614, 1568, 1510, 1502, 1501, 1493, 1489, 1487, 1484, 1442, 1429, 1405, 1399, 1390, 1384, 1252, 1245, 1238, 1214, 1203, 1188, 1081, 1008, 1000, 997, 992, 955, 946, 943, 915, 903, 903, 858, 829, 735, 645, 628, 604, 587, 556, 547, 516, 486, 452, 379, 341, 311, 281, 256, 242, 235, 225, 199, 174, 153, 149, 133, 124, 110, 98, 81, 70, 53, 32, 25, -1009]}, "positions_Å": {"the saddle": "Si63 1.43 4.25 12.43; Si71 1.30 1.39 13.16; N97 1.32 4.75 14.05; H98 0.72 5.56 14.17; H99 0.09 2.29 15.01; N103 0.94 1.74 14.88; H104 1.92 2.41 15.34; H105 0.86 0.88 15.40; Al106 2.52 4.63 15.47; C107 2.90 1.95 17.34; C108 3.21 2.63 16.00; H109 3.78 1.45 17.76; H110 2.55 2.67 18.07; H111 2.13 1.18 17.24; H112 3.64 1.90 15.29; H113 4.05 3.31 16.19; C114 0.19 4.51 17.30; C115 1.54 5.20 17.11; H116 0.29 3.42 17.38; H117 -0.35 4.84 18.19; H118 -0.48 4.70 16.45; H119 1.39 6.28 17.06; H120 2.15 5.05 18.01; C121 5.19 5.63 16.35; C122 4.22 5.64 15.16; H123 4.68 5.89 17.28; H124 5.64 4.64 16.51; H125 6.03 6.33 16.26; H126 4.74 5.31 14.24; H127 3.91 6.67 14.94", "the surface after the step": "Si63 1.43 4.27 12.42; Si71 1.28 1.42 13.23; N97 1.29 5.02 13.96; H98 0.33 5.02 14.27; H99 0.20 1.12 15.27; N103 0.77 1.83 14.83; H105 1.53 2.07 15.45; Al106 2.28 6.10 14.97; C114 -0.22 6.61 16.49; C115 1.30 6.83 16.52; H116 -0.46 5.54 16.46; H117 -0.73 7.03 17.36; H118 -0.68 7.05 15.60; H119 1.52 7.90 16.68; H120 1.71 6.34 17.42; C121 4.91 5.44 16.07; C122 4.23 6.18 14.90; H123 4.63 5.87 17.03; H124 4.62 4.39 16.11; H125 6.00 5.47 16.02; H126 4.58 5.78 13.94; H127 4.51 7.24 14.92"}}], "rates": {"about": "Rates are by transition-state theory, from each named method's energies on r²SCAN+rVV10's structures, with a value for each temperature. The spread is the range of the methods' logarithms. rev-vdW-DF2 and optB88-vdW are close kin, so their agreement shows little. Gases are ideal, with their translation, rigid rotation, symmetry number and spin. Calculated vibrations are r²SCAN+rVV10's harmonic ones, of the whole molecule and of the surface's light atoms that it engages. A small imaginary one counts as real, and any under 50 cm⁻¹ is raised to that. Every site is taken to cover 0.2 nm², to match the calculated one, to ignore its neighbours and to trap each molecule that strikes it while it's empty. Desorption follows from that by detailed balance. “At once” marks a constant over kT/h, about 10¹³ s⁻¹, where this theory fails and no spread is given. A reaction's rate is how fast an unreacted site is converted for good, if that were its only reaction. A product can fall back until its by-product leaves, or until a further step uses it up, which is assumed to take a second. Only the time that a site spends unreacted is counted, so a rate can exceed that step's. The rate includes the wait for a molecule, so it can't exceed the collisions, and methods that all reach that limit may still differ on the barrier. Tunnelling, other conformers and a weakly bound molecule's free gliding are left out, so the spread isn't the whole error. These are single steps on an ideal face, and not rates of growth.", "celsius": [150, 250, 350, 450], "gas_pressure_Pa": 10, "log10_collisions_with_a_site_per_second": [4.4, 4.3, 4.3, 4.3], "the_whole_molecule": {"vibrations": "calculated", "entropy_of_adsorption_J_per_mol_K_at_250_C_and_1_bar": -219, "desorption": {"log10_prefactor_per_second_at_250_C": 19.6, "arrhenius_activation_energy_eV_at_250_C": {"r²SCAN+rVV10": 1.7, "rev-vdW-DF2": 1.52, "optB88-vdW": 1.77, "HSE06-D3(BJ)": 1.84, "ωB97M-V": 1.77}, "log10_rate_constant_per_second": {"r²SCAN+rVV10": [-0.7, 3.2, 5.8, 7.7], "rev-vdW-DF2": [1.5, 5.0, 7.3, 9.0], "optB88-vdW": [-1.5, 2.5, 5.2, 7.2], "HSE06-D3(BJ)": [-2.4, 1.8, 4.6, 6.7], "ωB97M-V": [-1.5, 2.5, 5.2, 7.2], "spread": [3.9, 3.2, 2.7, 2.3]}}, "log10_share_of_sites_taken_if_it_did_not_react": {"r²SCAN+rVV10": [0.0, 0.0, -1.5, -3.4], "rev-vdW-DF2": [0.0, -0.7, -3.0, -4.7], "optB88-vdW": [0.0, 0.0, -1.0, -2.9], "HSE06-D3(BJ)": [0.0, 0.0, -0.5, -2.4], "ωB97M-V": [0.0, 0.0, -1.0, -2.9], "spread": [0.0, 0.7, 2.5, 2.3]}}, "reactions": [{"equation": "N–H* + AlEt₃ → N–AlEt₂* + C₂H₆", "vibrations": "calculated", "over_its_transition_state_from_the_bound_molecule": {"log10_prefactor_per_second_at_250_C": 12.3, "arrhenius_activation_energy_eV_at_250_C": {"r²SCAN+rVV10": 0.86, "rev-vdW-DF2": 0.85, "optB88-vdW": 0.92, "HSE06-D3(BJ)": 0.95, "ωB97M-V": 1.08}, "log10_rate_constant_per_second": {"r²SCAN+rVV10": [2.1, 4.0, 5.4, 6.3], "rev-vdW-DF2": [2.2, 4.1, 5.5, 6.4], "optB88-vdW": [1.3, 3.4, 4.8, 5.9], "HSE06-D3(BJ)": [1.0, 3.2, 4.6, 5.7], "ωB97M-V": [-0.6, 1.9, 3.6, 4.8], "spread": [2.8, 2.2, 1.9, 1.6]}}, "log10_reverse_rate_constant_per_second": {"r²SCAN+rVV10": [-0.2, 1.9, 3.3, 4.3], "rev-vdW-DF2": [-0.3, 1.8, 3.3, 4.3], "optB88-vdW": [-1.3, 1.0, 2.6, 3.7], "HSE06-D3(BJ)": [-1.1, 1.2, 2.7, 3.8], "ωB97M-V": [-3.1, -0.4, 1.4, 2.7], "spread": [2.9, 2.3, 1.9, 1.6]}, "desorption_of_its_by_product": {"log10_rate_constant_per_second": {"r²SCAN+rVV10": ["at once", "at once", "at once", "at once"], "rev-vdW-DF2": ["at once", "at once", "at once", "at once"], "optB88-vdW": [12.6, "at once", "at once", "at once"], "HSE06-D3(BJ)": ["at once", "at once", "at once", "at once"], "ωB97M-V": [12.8, "at once", "at once", "at once"]}}, "log10_chance_that_a_colliding_molecule_reacts_before_it_leaves": {"r²SCAN+rVV10": [0.0, -0.1, -0.6, -1.4], "rev-vdW-DF2": [-0.1, -0.9, -1.8, -2.6], "optB88-vdW": [0.0, -0.1, -0.6, -1.4], "HSE06-D3(BJ)": [0.0, 0.0, -0.3, -1.0], "ωB97M-V": [0.0, -0.7, -1.7, -2.4], "spread": [0.1, 0.9, 1.5, 1.6]}, "log10_rate_per_site_per_second": {"r²SCAN+rVV10": [2.1, 3.8, 3.7, 2.9], "rev-vdW-DF2": [2.2, 3.4, 2.4, 1.7], "optB88-vdW": [1.3, 3.3, 3.7, 2.9], "HSE06-D3(BJ)": [1.0, 3.1, 3.9, 3.2], "ωB97M-V": [-0.6, 1.9, 2.5, 1.8], "spread": [2.8, 1.9, 1.5, 1.5]}}]}, "run_times": ["placing of the adsorbate's starts, by geometry alone: 6 s on 4 vCPUs (AMD EPYC).", "relaxations with a learned potential, and not DFT, 2 runs (127 atoms): 1 to 53 s each on one shared H100.", "anneals by molecular dynamics, and relaxations with a learned potential, and not DFT, 2 runs (119 to 127 atoms): 19 to 54 s each on one shared H100.", "search for poses with the learned potential PET-MAD-S 1.6.0 and D3 (127 atoms): 1,975 s on 16 vCPUs (AMD EPYC).", "r²SCAN+rVV10 relaxation, with the learned potential PET-MAD choosing the steps, 11 runs (105 to 127 atoms): 33 to 227 s each on 16 vCPUs (AMD EPYC, Intel Xeon).", "r²SCAN+rVV10 single point, with a search for lower electronic states, 9 runs (105 to 127 atoms): 37 to 178 s each on 16 vCPUs (AMD EPYC, Intel Xeon).", "r²SCAN+rVV10 relaxation of a molecule in the DFT code, with the learned potential PET-MAD choosing the steps, 2 runs (8 to 22 atoms): 34 to 40 s each on 8 vCPUs (AMD EPYC, Intel Xeon).", "r²SCAN+rVV10 single point of a molecule in the DFT code, with a search for lower electronic states, 2 runs (8 to 22 atoms): 31 to 35 s each on 8 vCPUs (AMD EPYC, Intel Xeon).", "search for the step's paths with the learned potential PET-MAD and D3(BJ) (127 atoms): 6,844 s on 16 vCPUs (AMD EPYC).", "first guesses at the step's saddles with the learned potential PET-MAD and D3(BJ) (127 atoms): 664 s on 16 vCPUs (AMD EPYC).", "searches for saddles and their ends with a learned potential, and not DFT, 3 runs (127 atoms): 43 to 170 s each on one shared H100.", "turning groups about their bonds, with no energies: 2 s on 4 vCPUs (AMD EPYC).", "checks of the proposed structures with the learned potential PET-MAD and D3(BJ) (127 atoms): 550 s on 8 vCPUs (AMD EPYC).", "r²SCAN+rVV10 search for saddles and their ends in the DFT code, with the learned potential PET-MAD choosing the steps (127 atoms): 574 s on 32 vCPUs (AMD EPYC).", "rev-vdW-DF2 single point, with a search for lower electronic states, 3 runs (105 to 127 atoms): 24 to 92 s each on 16 vCPUs (AMD EPYC, Intel Xeon).", "optB88-vdW single point, with a search for lower electronic states, 3 runs (105 to 127 atoms): 27 to 32 s each on 16 vCPUs (AMD EPYC).", "HSE06-D3(BJ) single point, with a search for lower electronic states, 2 runs (119 to 127 atoms): 182 to 280 s each on 16 vCPUs (Intel Xeon).", "ωB97M-V single point, with a search for lower electronic states, 2 runs (119 to 127 atoms): 461 to 710 s each on 16 vCPUs (AMD EPYC, Intel Xeon).", "rev-vdW-DF2 single point of a molecule in the DFT code, with a search for lower electronic states, 2 runs (8 to 22 atoms): 23 to 35 s each on 8 vCPUs (AMD EPYC, Intel Xeon).", "optB88-vdW single point of a molecule in the DFT code, with a search for lower electronic states, 2 runs (8 to 22 atoms): 22 to 35 s each on 8 vCPUs (AMD EPYC, Intel Xeon).", "HSE06-D3(BJ) single point of a molecule in the DFT code, with a search for lower electronic states (22 atoms): 33 s on 16 vCPUs (AMD EPYC).", "ωB97M-V single point of a molecule in the DFT code, with a search for lower electronic states (22 atoms): 116 s on 16 vCPUs (AMD EPYC).", "HSE06-D3(BJ) single point of a molecule in the DFT code, with a search for lower electronic states (8 atoms): 24 s on 8 vCPUs (Intel Xeon).", "ωB97M-V single point of a molecule in the DFT code, with a search for lower electronic states (8 atoms): 66 s on 8 vCPUs (Intel Xeon).", "HSE06-D3(BJ) single point, with a search for lower electronic states (105 atoms): 12 s on one H200.", "ωB97M-V single point, with a search for lower electronic states (105 atoms): 26 s on one H200.", "rev-vdW-DF2 single points on 4 structures in the DFT code, with a search for lower electronic states (127 atoms): 145 s on 16 vCPUs (AMD EPYC).", "optB88-vdW single points on 4 structures in the DFT code, with a search for lower electronic states (127 atoms): 149 s on 16 vCPUs (AMD EPYC).", "HSE06-D3(BJ) single points on 4 structures in the DFT code, with a search for lower electronic states (127 atoms): 522 s on 16 vCPUs (AMD EPYC).", "ωB97M-V single points on 4 structures in the DFT code, with a search for lower electronic states (127 atoms): 2,609 s on 16 vCPUs (Intel Xeon).", "r²SCAN+rVV10 force constants by finite differences in the DFT code, 10 runs (105 to 127 atoms): 79 to 645 s each on 16 vCPUs (AMD EPYC).", "r²SCAN+rVV10 force constants by finite differences in the DFT code, 2 runs (8 to 22 atoms): 112 to 3,527 s each on 8 vCPUs (AMD EPYC, Intel Xeon).", "r²SCAN+rVV10 search for saddles and their ends in the DFT code, with the learned potential PET-MAD choosing the steps, 2 runs (127 atoms): 483 to 567 s each on 16 vCPUs (AMD EPYC)."]}